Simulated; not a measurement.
{"formula": "La5Ni2Zn", "space_group": "I4/mcm", "property": "plasma frequency and Fermi velocity", "method": {"name": "r²SCAN", "program": "The DFT code and BoltzTraP2 26.3.1", "known_error": "In our tests on 28 metals, its plasma frequencies missed the measured ones by 13% in the median and were mostly too high, most of all in the magnets Fe and FeSn, at 1.7 and 2.6 times the measured."}, "notes": ["BoltzTraP2 interpolated the bands from 2326 irreducible k-points. The sums over the Fermi surface are at 300 K, without spin–orbit coupling. The plasma frequency is Drude's, unscreened. All electrons are taken to have one mean free path λ, which isn't calculated. Correlations that make electrons heavier are left out.", "These are the figures of the magnetic order that is given, and can change much with that order."], "caution": "The crystal's structure or ground state is in some doubt; see the notes after the results.", "structure": {"cell": {"a": 8.078, "c": 13.236}, "sites": [["La", "4c", 0, 0, 0], ["La", "16l", 0.1596, 0.6596, 0.1393], ["Ni", "8h", 0.3825, 0.8825, 0], ["Zn", "4a", 0, 0, 0.25]], "relaxed_in": "r²SCAN", "starting_structure": "a calculated one from the Alexandria database"}, "values": {"plasma_frequency_eV": 2.29, "rms_fermi_velocity_1e5_m_per_s": 2.39, "resistivity_times_mean_free_path_1e-16_ohm_m2": 25.5, "lowest_plasma_frequency_eV": 2.24, "highest_plasma_frequency_eV": 2.4, "resistivity_times_mean_free_path_along_best_axis_1e-16_ohm_m2": 23.2, "resistivity_times_mean_free_path_along_worst_axis_1e-16_ohm_m2": 26.8, "spin_polarisation_of_current_percent": -9}, "ground_state": {"method": "r²SCAN", "program": "dft", "energy_above_hull_meV_per_atom": 28, "magnetic_order": "ferromagnetic"}, "notes_on_the_results": {"notes": ["The plasma frequency is 2.24 eV in the ab plane and 2.40 along c, with a root mean square of 2.29.", "The resistivity times λ is 26.8 × 10⁻¹⁶ Ω m² in the ab plane and 23.2 along c, with a harmonic mean of 25.5.", "The mean plasma frequency is 1.55 eV for the majority spin and 1.69 eV for the minority spin, which add in squares. In these sums the two spins have 0.31 and 0.64 states per eV and atom, with root-mean-square velocities of 2.82 and 2.16 × 10⁵ m/s. With one relaxation time, the current's spin polarisation is 9%, in favour of the minority spin.", "The remaining notes are on the crystal's structure and ground state.", "DFT often gives a metal weak moments that the real one lacks, so this one's may not be real."]}, "run_times": {"this_property": ["r²SCAN single point with band energies, 16 runs (16 atoms, 200 k-points, spin-polarised): from 55 s (bands at 27 k-points) to 5.1 min (bands at 320 k-points) on 16 vCPUs (Intel Xeon), summing to 41 min.", "BoltzTraP2, band interpolation and Boltzmann transport, 6 runs (16 atoms): from 3 s (22 bands, 27 irreducible k-points) to 44 s (23 bands, 2,326 irreducible k-points) on 4 vCPUs (AMD EPYC), summing to 67 s.", "Together these used 11 vCPU-hours."]}}